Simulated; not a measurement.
{"formula": "Ba7As4O", "space_group": "C2/m", "property": "relaxed structure and formation energy", "method": {"name": "r²SCAN+rVV10", "program": "dft", "known_error": "On compounds with a large volume per atom in our tests, it missed measured formation enthalpies by 0.06 eV per atom and volumes by 1.7% on average. Its competing phases and elements may have used one too. Put on one zero, their energies agreed within 0.13 meV per atom in nine of ten, but about one magnetic run in fifty ended in another state."}, "notes": ["A learned potential took the relaxation's first steps, and DFT finished it. No distortion of lower symmetry was looked for, except any that an order of spins or orbitals brings, so the crystal may be unstable against one.", "The hull is built from a list of measured and predicted phases of these elements, in the same method. Most of those were relaxed by a learned potential and then loosely by DFT, which in a few left the potential's cell as it was.", "A label such as Ba1 counts that element's sites, in the structure's order.", "The formation energy is relative to bcc Ba, grey As and O₂ molecules.", "Our list of phases has no other structure of this formula, so none was compared.", "The gap in r²SCAN+rVV10 is typically 20 to 30% too narrow, by our tests."], "structure": {"cell": {"a": 16.966, "b": 5.483, "c": 11.745, "beta": 127.55}, "sites": [["Ba", "2a", 0, 0, 0], ["Ba", "4i", 0.1405, 0, 0.5364], ["Ba", "4i", 0.2915, 0, 0.1394], ["Ba", "4i", 0.4256, 0, 0.7462], ["As", "4i", 0.0813, 0, 0.7848], ["As", "4i", 0.2242, 0, 0.3372], ["O", "2b", 0, 0.5, 0]], "relaxed_in": "r²SCAN+rVV10", "before_relaxation": {"source": "a calculated one from the Alexandria database", "space_group": "C2/m", "cell": {"a": 17.32, "b": 5.521, "c": 12.147, "beta": 128.3}, "sites": [["Ba", "2a", 0, 0, 0], ["Ba", "4i", 0.1402, 0, 0.5318], ["Ba", "4i", 0.29, 0, 0.1448], ["Ba", "4i", 0.4287, 0, 0.7497], ["As", "4i", 0.0824, 0, 0.7878], ["As", "4i", 0.2237, 0, 0.339], ["O", "2b", 0, 0.5, 0]]}}, "values": {"formation_energy_eV_per_atom": -1.546, "energy_above_hull_meV_per_atom": 72, "cohesive_energy_eV_per_atom": 4.1, "band_gap_eV": 1.3, "gap_is_direct": false, "least_direct_gap_eV": 1.42, "density_g_per_cm3": 4.9, "volume_Å3_per_atom": 36.09, "magnetic_order": "none", "dimensions_of_bonding": 3, "is_polar": false, "nearest_neighbours_Å": {"Ba–O": 2.43, "Ba–As": 3.15}, "neighbours": {"Ba1": "2 O at 2.74 Å (180° apart) and 4 As (2 at 3.43 and 2 at 3.54 Å) [BaO₂As₄ octahedron, angles 79 to 101°]", "Ba2": "5 As at 3.29 to 3.62 Å [distorted BaAs₅ trigonal bipyramid]", "Ba3": "4 As (1 at 3.15, 2 at 3.26 and 1 at 3.46 Å) [BaAs₄ tetrahedron, angles 106 to 115°]", "Ba4": "1 O at 2.43 Å, 5 As (2 at 3.45, 2 at 3.64 and 1 at 3.84 Å) and 2 Ba at 3.66 Å", "As1": "8 Ba at 3.26 to 3.64 Å", "As2": "8 Ba at 3.15 to 3.84 Å", "O": "4 Ba (2 at 2.43 and 2 at 2.74 Å, the nearest two 180° apart)"}, "lowest_mixture_of_other_formulas": [{"formula": "Ba4As2O", "space_group": "I4mm", "share_of_atoms": 0.583, "formation_energy_eV_per_atom": -1.807, "structure_is_by_analogy": true}, {"formula": "Ba3As2", "space_group": "I-42d", "share_of_atoms": 0.417, "formation_energy_eV_per_atom": -1.353, "structure_is_by_analogy": true}], "energy_above_that_mixture_meV_per_atom": 72}, "notes_on_the_results": {"notes": ["Through its 4 to 5 As and 0 to 2 O, each Ba shares faces with 0 to 5 Ba, edges with 4 to 6 Ba, and corners with 13 to 16 Ba (Ba–As/O–Ba 107 to 180°).", "The relaxed crystal is itself among the listed phases, one from Alexandria.", "No moments survive from a start with parallel spins.", "The band gap is indirect, from a point near k = (0.23, 0.29, −0.3) to a point near k = (0.99, 0.26, 0). The least direct gap lies at a point near k = (1.03, 0.31, −0.11). Here k is in the reciprocal axes of the conventional cell."]}, "run_times": {"relaxation_and_ground_state": ["The learned potential PET-MAD, first guess at the structure, which DFT may not use (12 atoms): 15 s on 4 vCPUs (AMD EPYC).", "r²SCAN+rVV10 single point (12 atoms, 24 k-points, spin-polarised): 19 s on 4 vCPUs (AMD EPYC).", "r²SCAN+rVV10 relaxation, 2 runs (12 atoms): 13 s (108 k-points, 2 steps) and 14 s (24 k-points, 7 steps) on 16 vCPUs (AMD EPYC).", "r²SCAN+rVV10 single point with band energies, 4 runs (12 atoms, 24 k-points): from 9 s (bands at 30 k-points) to 17 s (bands at 76 k-points) on 16 vCPUs (AMD EPYC), summing to 49 s.", "Together these used 23 vCPU-minutes."]}}